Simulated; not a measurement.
{"step": "C2H4* → CH2CH* + H*", "face": "NbSi₂(10-12)", "about": "Part of a network of reactions for the thermal atomic layer deposition of NbSi2 on itself. The slab was cut from the crystal at rev-vdW-DF2's lattice (a = 4.810, c = 6.607 Å), and is 7.6 Å thick, with its lowest 52% of atoms held and Si outermost. In rev-vdW-DF2 it had the lowest surface energy, by only 1 to 3%, of 24 endings of 6 low-index faces that aren't polar, each in its smallest cell, at chemical potentials midway between those of the film's equilibria with its two neighbouring solids. In rev-vdW-DF2's tests of this slab with Cl, CO and an adatom, a finer k-mesh than the energies' moved an energy of adsorption by up to 0.006 eV (0.5%), a wider cell (where the site was the same) by 0.01 eV (1.0%), and more held layers by 0.03 eV (2.5%), where the percentages are of those energies' mean size.", "method": "Plane-wave PAW DFT in our DFT code. rev-vdW-DF2 made the structures and vibrations, from starts that learned potentials proposed, and r²SCAN+rVV10, optB88-vdW and RPBE are single points on those structures. optB88-vdW is close kin to rev-vdW-DF2, so their agreement shows little, and RPBE has no dispersion, so it binds large fragments too weakly. A star marks what is adsorbed. Each fragment is alone in its cell on a clean face, where a film that grows is crowded and rough. Energies are electronic, with no zero-point energy unless they say so. The slab is Nb27Si60, with its lowest 45 atoms held, in a cell of 1.53 nm² by 22.5 Å, with a dipole correction. Its k-mesh is 2×2 shifted for structures and 3×3 shifted for energies, which are extrapolated from a Gaussian smearing of 0.2 eV. Each energy had a search for lower electronic states. rev-vdW-DF2's also tested for a magnet, and the other methods have spin only where it found one. Wavenumbers are with the slab held still, so by the reduced mass the stretch of a bond to one of its atoms is too low, by up to about half where that atom is much the lighter. Reactants and products are each at their lowest found, and apart, from runs that aren't among those timed here. Free molecules and solids were relaxed in rev-vdW-DF2 too, in cells and meshes of their own, and each method has one cutoff for them and the slab. Atoms count as bonded within 1.22 times the sum of their covalent radii plus 0.1 Å, and hollows of different stacking aren't told apart.", "search": "The learned potential PET-MAD began 18 scans and 40 guesses with the bonds half made, and refined the lowest, which it also tried at 24 other places. Another learned potential climbed from 32 copies of the lowest tops. DFT tried 4 of the lowest paths, and a lower one may exist. Moves between sites and conformers are taken to be faster than the step. One calculator jumped between all these structures, which is the likely cause of any warning on its trajectory's energy.", "known_errors": ["Against 15 barriers of small molecules on Ru, Rh, Ir and NiAl, derived from measurements (three are those of functionals that match molecular beams, one of them RPBE), the mean absolute error was 0.41 eV (46% of the mean size) in rev-vdW-DF2, 0.50 (55%) in r²SCAN+rVV10, 0.35 (39%) in optB88-vdW and 0.16 (18%) in RPBE. On average rev-vdW-DF2 put the 7 from the gas 0.56 eV (77%) too low, the 5 splittings on the surface 0.29 eV (31%) too low and the 3 recombinations 0.28 eV (22%) too high. In rev-vdW-DF2, 29 differences between them of over 0.2 eV (0.87 on average) were 58% off, and 86% had the right sign. So rev-vdW-DF2 missed our pass mark (0.2 eV and 25%, with differences under 50% off and 85% right in sign). RPBE met it. Trends between faces are barely tested. No measured case had a halogen, a precursor or a large ligand, or was on Mo or a silicide.", "A random 162 steps were searched again on PET-MAD alone, about three times as hard and from another seed. In rev-vdW-DF2 its top was over 0.1 eV lower (about 14% of a typical barrier) in 24, and that much higher in 11. Only 10 of the lower ones were converged saddles that lead to the products, and those were at most 0.5 eV lower.", "As a test of the program alone, VASP made r²SCAN+rVV10 single points on the same structures for 1099 steps of smaller fragments without spin. Its barriers differed from our DFT code's by a mean 0.004 eV (0.6% of their mean size), and by at most 0.03."], "outcome": "The top is a saddle that was converged on DFT's forces, with a negative curvature along its mode. DFT relaxations from its two sides gave the structures before and after it. Those could stop at 0.05 eV/Å, so either may be a shelf and no true minimum.", "top_above_the_reactants_eV": {"rev-vdW-DF2": 0.85, "r²SCAN+rVV10": 0.96, "optB88-vdW": 0.88, "RPBE": 0.91, "range": "0.11 eV, 12% of their mean size (0.11 eV without RPBE)"}, "top_above_the_free_molecule_eV": {"rev-vdW-DF2": -0.31, "r²SCAN+rVV10": -0.4, "optB88-vdW": -0.22, "RPBE": 0.43, "range": "0.83 eV, 244% of their mean size (0.18 eV without RPBE)", "signs": "differ, but only by RPBE's"}, "reaction_energy_eV": {"rev-vdW-DF2": -0.17, "r²SCAN+rVV10": -0.25, "optB88-vdW": -0.12, "RPBE": -0.1, "range": "0.15 eV, 94% of their mean size (0.13 eV without RPBE)", "signs": "agree"}, "rates": {"about": "By transition-state theory, at kT/h over the highest in free energy of the top and the two sides, with no tunnelling, diffusion or count of equivalent paths. Where two fragments meet, a constant is per site, and is to be multiplied by both coverages. The adsorbate's atoms vibrate harmonically on a rigid slab, with imaginary modes and those under 50 cm⁻¹ raised to that, which understates the entropy of what is loosely bound.", "°C": [200, 300, 400], "forward": {"rev-vdW-DF2_zero_point_change_to_the_top_eV": -0.16, "rev-vdW-DF2_prefactor_over_the_top_at_300_°C_per_s": "8.7e+12", "log10_rate_constant_per_s": {"rev-vdW-DF2": [5.5, 6.9, 7.9], "r²SCAN+rVV10": [4.3, 5.9, 7.0], "optB88-vdW": [5.1, 6.6, 7.6], "RPBE": [4.9, 6.3, 7.4], "range": [1.2, 1.0, 0.9], "range_without_RPBE": [1.2, 1.0, 0.9]}}, "backward": {"rev-vdW-DF2_zero_point_change_to_the_top_eV": -0.04, "rev-vdW-DF2_prefactor_over_the_top_at_300_°C_per_s": "8.2e+12", "log10_rate_constant_per_s": {"rev-vdW-DF2": [2.5, 4.3, 5.6], "r²SCAN+rVV10": [0.4, 2.6, 4.2], "optB88-vdW": [2.7, 4.5, 5.8], "RPBE": [2.6, 4.4, 5.7], "range": [2.3, 1.9, 1.6], "range_without_RPBE": [2.3, 1.9, 1.6]}}, "from_the_gas": {"about": "Of an ideal gas that is trapped at every collision, and then either leaves or takes this step, on 15 sites a nm².", "collisions_per_site_and_s_at_10_Pa": [15000.0, 14000.0, 13000.0], "log10_chance_per_collision": {"rev-vdW-DF2": [-0.2, -0.6, -1.0], "r²SCAN+rVV10": [0.0, -0.2, -0.5], "optB88-vdW": [-0.9, -1.4, -1.7], "RPBE": [-7.7, -7.0, -6.5], "range": [7.7, 6.8, 6.0], "range_without_RPBE": [0.9, 1.2, 1.2]}}}, "in_rev-vdW-DF2": {"apart": {"C2H4*": "C to 1 Si (×2)", "CH2CH*": "C to 1 Nb and 1 Si (×2)", "H*": "H to 1 Nb and 1 Si"}, "along_the_path": {"before": {"eV_against_the_top_on_the_structures_mesh": -0.8, "parting_C1–H2_Å": 1.14, "bonded": "C to 1 Nb and 1 Si; H to 1 Nb; C to 1 Si"}, "top": {"eV_against_the_top_on_the_structures_mesh": 0.0, "parting_C1–H2_Å": 1.81, "bonded": "C to 1 Nb and 1 Si; H to 1 Nb; C to 1 Si"}, "after": {"eV_against_the_top_on_the_structures_mesh": -0.39, "parting_C1–H2_Å": 2.82, "bonded": "C to 1 Nb and 2 Si; H to 1 Nb and 1 Si; C to 1 Si"}}, "at_the_top": {"bonds_to_the_slab_Å": {"C1–Si(s)": [1.88], "C1–Nb(s)": [2.49], "H2–Nb(s)": [1.85], "C4–Si(s)": [1.95]}, "own_bonds_Å": {"C1–H3": 1.1, "C1–C4": 1.53, "C4–H5": 1.1, "C4–H6": 1.1}, "bader_charge_e": -1.58, "bader_charges_e": {"C1": -0.88, "H2": -0.23, "H3": 0.05, "C4": -0.57, "H5": 0.03, "H6": 0.02}, "work_function_eV": {"clean": 4.98, "with_it": 4.68}, "d_band_centre_of_the_bonded_atoms_when_clean_eV": 0.61, "largest_move_of_a_slab_atom_Å": 0.08, "wavenumbers_cm-1": "847i 144 265 337 445 518 567 696 907 953 990 1059 1148 1382 1586 2938 2988 2994", "structure_Å": "C1 0.00 0.00 0.93; H2 -0.92 -1.52 0.58; H3 -0.84 0.20 1.60; C4 1.21 -0.67 1.57; H5 0.91 -1.40 2.34; H6 1.95 0.02 2.00; Nb(s) -0.52 -1.18 -1.20; Si(s) 0.36 1.34 -0.34; Si(s) 1.82 -1.67 0.00"}}, "notes": ["No barrier was sought between the gas and its adsorbed state."], "run_times": ["a search for a fragment's poses with the learned potential PET-MAD (93 atoms): 206 s on 16 vCPUs (AMD EPYC).", "a search for a step's saddles with the learned potential PET-MAD (93 atoms): 565 s on 16 vCPUs (AMD EPYC).", "rev-vdW-DF2 search for a saddle and its ends in our DFT code, with the learned potential PET-MAD choosing the steps, 2 runs (93 atoms): 365 to 616 s each on 16 vCPUs (AMD EPYC).", "rev-vdW-DF2 relaxation of a slab in our DFT code (87 atoms): 33 s on 16 vCPUs (AMD EPYC).", "rev-vdW-DF2 single point on a slab in our DFT code, with a search for lower electronic states, 3 runs (87 to 93 atoms): 16 to 213 s each on 16 vCPUs (AMD EPYC).", "r²SCAN+rVV10 single point on a slab in our DFT code, with a search for lower electronic states, 2 runs (87 to 93 atoms): 126 to 140 s each on 16 vCPUs (AMD EPYC).", "optB88-vdW single point on a slab in our DFT code, with a search for lower electronic states, 2 runs (87 to 93 atoms): 36 to 65 s each on 16 vCPUs (AMD EPYC, Intel Xeon).", "RPBE single point on a slab in our DFT code, with a search for lower electronic states, 2 runs (87 to 93 atoms): 31 to 39 s each on 16 vCPUs (AMD EPYC).", "searches for saddles and their ends with a learned potential, and not DFT (93 atoms): 22 s on one shared H100.", "rev-vdW-DF2 force constants of an adsorbate by finite differences in our DFT code (93 atoms): 3,658 s on 16 vCPUs (Intel Xeon)."]}